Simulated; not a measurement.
{"formula": "MnAu", "space_group": "P4/mmm", "property": "magnetic moments under pressure", "method": {"name": "r²SCAN, from cells of slightly less and more volume with the shape and atoms relaxed, at 0 K", "program": "dft", "known_error": "In our tests of r²SCAN on three strongly magnetic metals, the net moment's fall with pressure was within 12% of the measured one in two of them, but three times too small in YFe₂, and in 29 crystals whose d ln m/d ln V was 1 or more, another meta-GGA found no magnetic order in half, and typically differed by a factor of two in the rest."}, "notes": ["r²SCAN can give V, Cr or Mn moments that are too large, or that the real metal lacks, and may then make it far too soft. In one test, on ten metals in which a third or more of the atoms were of those elements and had at least 1 μB, three bulk moduli were 24 to 43% below the measured ones, and the rest within 18%.", "The values leave out spin–orbit coupling.", "The remaining notes are on the crystal's structure and ground state.", "r²SCAN can give a metal moments that are too large, or that the real one lacks, and can choose the wrong order.", "r²SCAN's large moments on Mn made several metals' volumes over 5% too large in our tests."], "structure": {"cell": {"a": 3.283, "c": 3.052}, "sites": [["Mn", "1a", 0, 0, 0], ["Au", "1d", 0.5, 0.5, 0.5]], "relaxed_in": "r²SCAN", "starting_structure": "a calculated one from the Materials Project"}, "values": {"log_moment_slope_with_log_volume": 0.34, "hydrostatic_bulk_modulus_GPa": 121}, "ground_state": {"method": "r²SCAN", "program": "dft", "energy_above_hull_meV_per_atom": 0, "magnetic_order": "antiferromagnetic"}, "notes_on_the_results": {"notes": ["With 2% less and more volume (steps of 0.02 in ln V), and the shape and atoms relaxed, in the same magnetic order, the pressure changes by +2.55 and −2.30 GPa, which is a bulk modulus of 121 GPa. Each 1% of volume changes a by 0.31% and c by 0.38%.", "The integral of the spin density's size, which is 2.27 μB per atom, changes by −0.69% when squeezed and by +0.67% when stretched, so d ln m/d ln V is 0.34.", "The remaining notes are on the crystal's structure and ground state.", "The crystal's relaxation began in space group Pm-3m with 2 atoms in the primitive cell, and didn't keep that symmetry."]}, "run_times": {"this_property": ["r²SCAN relaxation in a fixed cell, 7 runs (4 atoms, 3,150 k-points, spin-polarised, 1 step): 7 to 12 s each on 16 vCPUs (AMD EPYC), summing to 72 s."]}}